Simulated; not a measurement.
{"formula": "Hf5Te4", "space_group": "I4/m", "property": "dilute substitutional solute", "of": {"solute": "Ni"}, "method": {"name": "r²SCAN supercell, relaxed in a fixed cell and corrected for its strain", "program": "dft", "known_error": "In pure non-magnetic metals, plain r²SCAN missed 22 measured heats of solution by 0.13 eV on average and up to 0.5, 32 changes of volume by 0.6 Å³ and up to 3.8, with transition metals' the worst, and 18 bindings with a vacancy by 0.07 eV and up to 0.2, and all three heats at saturation were 0.3 to 0.7 eV too high; no compound was checked."}, "notes": ["One atom of Ni took the place of one of Hf or Te in a supercell of 54 atoms that repeats every 10.7 Å, and the atoms were relaxed in the fixed cell. Each of three unlike sites was calculated.", "An element's sites are numbered in the order in which the structure lists them.", "The values leave out spin–orbit coupling."], "values": {"replaces": "Hf", "site": ["Hf", "2a", 0, 0, 0], "heat_of_solution_from_its_element_eV": 0.51, "chemical_potential_of_the_replaced_atom_for_that_heat_from_its_element_eV": -0.25, "heat_of_solution_at_saturation_eV": 1.26, "change_of_volume_Å3_per_solute_atom": -7.8}, "structure": {"cell": {"a": 10.708, "c": 3.802}, "sites": [["Hf", "2a", 0, 0, 0], ["Hf", "8h", 0.3106, 0.3691, 0], ["Te", "8h", 0.0524, 0.2836, 0]], "relaxed_in": "r²SCAN", "starting_structure": "a calculated one from the Materials Project"}, "ground_state": {"method": "r²SCAN", "program": "dft", "energy_above_hull_meV_per_atom": 27, "magnetic_order": "none"}, "notes_on_the_results": {"notes": ["Its heat of solution on Hf1 is 0.51 eV, counted from ferromagnetic fcc Ni (space group Fm-3m). By these energies the host lies above a mixture of other phases, and so can't grow in equilibrium. The conditions that those would set stand in for its growth, with a chemical potential, counted from the element at 0 K, of −0.25 eV for Hf. The heat would be 1.06 eV on Hf2 and 1.22 eV on Te. At saturation the heat on Hf1 is 1.26 eV, with chemical potentials, counted from the elements at 0 K, of −0.75 eV for Ni and −0.25 eV for Hf, in equilibrium with solid Hf₃Te₂ from the Materials Project, solid HfTe₂ from the Materials Project and solid HfNi from the Materials Project. The higher the heat at saturation, the less dissolves. The host lies 27 meV per atom above its competing phases of other formulas, and is taken as level with them for the chemical potentials, which is a convention: setting them by the host and some of those phases could move a heat by many times that much.", "With the Ni on Hf1, relaxing moves the nearest atoms: 4 Te by 0.15 Å outwards; 8 Hf by 0.17 Å inwards on average. The Ni ends 0.32 Å off the site, and as nearest neighbours has 8 Hf at 2.79 to 3.13 Å and 4 Te at 3.25 Å. By the cell's stress and the host's bulk modulus, each atom of Ni would shrink the crystal by 7.8 Å³, or 32% of a mean atom's volume. The Ni has next to no moment.", "On Hf2 the Ni would change the volume by +3.8 Å³, ends 0.99 Å off the site, and has 4 Hf at 2.54 to 2.87 Å and 4 Te at 2.81 to 2.94 Å. On Te it would change the volume by −3.1 Å³, ends 0.63 Å off the site, and has 6 Hf at 2.48 to 2.81 Å.", "No site between the atoms was calculated. Each cell was relaxed again after the Ni had been pushed 0.3 Å off its place, so that no symmetry could hold it. That lowered the cell's energy by 0.02 eV for the lone Ni on Hf1, and the results above are for that form. A lower form may still have been missed. Zero-point motion and the entropy of vibrations are left out."]}, "run_times": {"this_property": ["Choice of a supercell: 3 s on 16 vCPUs (AMD EPYC).", "r²SCAN single point (9 atoms, 648 k-points): 7 s on 16 vCPUs (AMD EPYC).", "r²SCAN single point, 10 runs: from 13 s (9 atoms, 648 k-points) to 6.4 min (54 atoms, 108 k-points) on 16 vCPUs (AMD EPYC), summing to 34 min.", "r²SCAN relaxation in a fixed cell, 18 runs (54 atoms, 3×3×3 k-mesh): from 59 s (5 steps) to 16 min (spin-polarised, 8 steps) on 16 vCPUs (AMD EPYC), summing to 1.7 h.", "Together these used 37 vCPU-hours.", "Its runs, timed or not, include those on the perfect crystal, but not any shared ones behind its elements' energies and its competing phases."]}}